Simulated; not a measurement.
{"film": "fluorosilicate glass (SiOF) with 7% F", "guest": "Cd", "charge": "0", "method": "Plane-wave PAW DFT in our DFT code, at Γ, in fixed periodic cells with one added atom of the guest. Many starts were proposed by a learned potential, and r²SCAN found every structure here, with a cutoff of 330 eV, coarse grids and a held total spin. Energies are single points at those structures, with a free spin and the program's search for lower electronic states, in r²SCAN, r²SCAN+rVV10 and PBEsol at 570 eV, and in HSE06 and DD-PBE0 at 510 eV. (The cutoffs are smooth, and the program's warnings quote their upper ends, 10% higher.) Another method may prefer another site, spin or path than r²SCAN's. DD-PBE0 is PBE0 with 1/ε∞ of exact exchange, here 0.48. A full shell with a wide gap was tested for a magnetic state only in r²SCAN. There is no spin–orbit coupling, and no thermal or zero-point term. A cell's highest filled and lowest empty Kohn–Sham levels are given where they lie at the guest, shifted for its images, which can put them outside the gap.", "cells": "The film is modelled by 5 periodic cells, with no surface, which were chosen from 12 for a low energy and a wide gap. Each was built from chosen groups, with no dangling bond, by Wooten, Winer and Weaire's bond switching on our own rough springs, at a chosen 2.1 g/cm³, so its chemistry is assumed, and a deposited film has more defects. The learned potential PET-MAD-S 1.6 then relaxed each, with or without a brief anneal, and kept whichever of 50 or more local disturbances lowered it, and r²SCAN+rVV10 relaxed it to zero stress. This record uses 3 of them.", "check_against_measurements": "This film and charge haven't been checked. In the method's main check, which it missed, singly charged ions' barriers in SiO₂ and As₂Se₃ were about a quarter too low. Six looser comparisons were from 56% too low to 31% too high, and four disputed or doubtful measurements were missed by factors of 2 to 9.", "known_errors": "Cells' barriers scatter by a median 21% of their mean. A missed chain leaves a barrier too high, and a missed site too low. Searched twice as hard from another seed, 11 barriers under 2.8 eV moved by a mean of 7% (37% at worst). Higher ones are usually too high: 11 moved by a mean of 12% (39% at worst), mostly downwards. The RPA, at r²SCAN's structures, differed from 113 full shells' barriers by a mean of 4%, and VASP's r²SCAN from 14 barriers by 1%. In cells four times as large, 9 barriers at charge +1 moved by a mean of 1.4%, and 3 other saddles weren't found again. Real films have rarer and deeper traps, and other defects, than a few small cells do.", "film_alone": {"atoms_in_a_cell": {"Si": 36, "F": 8, "O": 68}, "density_g_per_cm3": 2.2, "r²SCAN_permittivity_at_Γ_as_a_median_of_three_cells": {"static": 3.58, "optical": 2.07}, "gap_at_Γ_eV": {"r²SCAN": 6.57, "r²SCAN+rVV10": 6.45, "PBEsol": 5.86, "HSE06": 7.68, "DD-PBE0": 10.86}}, "definitions": "A cell's barrier is the highest top on the lowest chain of hops found that takes the guest from its lowest site to a site at least 10 Å away, and counts from the lowest site. The search, in r²SCAN, pulled the guest from the low sites in many directions, ran elastic bands between some of them, converged the saddles that mattered, and relaxed to both sides of each. The other methods were run only at the first site and r²SCAN's one or two highest tops, so they can miss their own highest. It's that atom's own barrier, with no field and no other defect. The charge is the whole cell's, and the barrier has no correction for its images. The film's strain energy is that of its atoms as they stand, with the guest taken away, over the untouched film. Its lasting change compares the last site with the first, each emptied and relaxed. Two of the film's atoms count as bonded up to 0.33 Å over their covalent radii's sum, unless both are Si, Ge, B or P and they share two or more N, O or C neighbours. A bond is listed as broken or made only if their distance also changes by over 0.5 Å, and a metal's contacts with metals, Si or Ge aren't listed.", "this_charge's_mean_energy_over_the_stablest_at_mid-gap_eV": {"r²SCAN": 0.0, "HSE06": 0.0}, "mean_barrier_eV": {"r²SCAN": 1.4, "r²SCAN+rVV10": 1.36, "PBEsol": 1.17, "HSE06": 1.56, "DD-PBE0": 1.61}, "methods_spread_percent_of_r²SCAN's": 31, "methods_agree_on_the_cells'_order": true, "rates": {"about": "log₁₀ of the rate a second of such a move, from each method's mean barrier, with an assumed prefactor of 10¹³ a second, no field, and the film and the charge unchanged. An error of 0.2 eV is 1.5 powers of ten at 400 °C.", "100 °C": {"r²SCAN": -5.9, "r²SCAN+rVV10": -5.4, "PBEsol": -2.8, "HSE06": -8.1, "DD-PBE0": -8.7, "r²SCAN's_slowest_and_fastest_cells": [-7.9, -2.6]}, "400 °C": {"r²SCAN": 2.5, "r²SCAN+rVV10": 2.8, "PBEsol": 4.2, "HSE06": 1.3, "DD-PBE0": 0.9, "r²SCAN's_slowest_and_fastest_cells": [1.4, 4.3]}}, "by_cell": {"cell 1": {"search": "165 pulls and 5 bands met 15 sites and 8 converged saddles, in 4,158 force calls, until nothing was left to try.", "barrier_eV": {"r²SCAN": 1.49, "r²SCAN+rVV10": 1.47, "PBEsol": 1.21, "HSE06": 1.63, "DD-PBE0": 1.71}, "r²SCAN": {"lowest_site": {"film's_bonds_changed": "none", "neighbours_Å": "none (the nearest is F at 3.04)", "guest's_Bader_charge_e": 0.13, "cell's_moment_μB": 0, "highest_filled_level": {"over_the_film's_valence_edge_eV": 3.21, "share_on_the_guest": 0.76}, "film's_strain_energy_eV": 0.02, "atoms_within_3.6_Å_of_the_guest_xyz": "F -0.72 2.57 -1.45; O -3.07 0.01 1.37; O 2.59 1.18 -1.81; O -1.69 -2.18 1.97; O -1.23 -3.01 -1.02; F -0.25 0.22 -3.54"}, "highest_top": {"distance_from_the_lowest_site_Å": 3.3, "film's_bonds_changed_since_then": "none", "neighbours_Å": "O 2.70", "guest's_Bader_charge_e": 0.17, "cell's_moment_μB": 0, "highest_filled_level": {"over_the_film's_valence_edge_eV": 3.66, "share_on_the_guest": 0.62}, "film's_strain_energy_eV": 0.5, "atoms_within_3.6_Å_of_the_guest_xyz": "O 0.06 1.36 2.33; O 1.84 -1.91 -1.07; O 0.29 -0.52 -2.80; O -1.26 1.65 -2.06; O 1.40 -0.94 2.42; O -1.03 2.82 0.29; Si 0.68 -1.98 -2.20; Si 0.20 -0.07 3.08; O -0.64 -2.65 -1.59; O -1.36 -2.76 1.03; Si -0.97 0.45 -3.11; O -1.17 -0.92 2.96; Si -0.80 2.65 1.88; Si -1.98 2.65 -1.01; Si -2.18 -1.87 2.12"}, "hops": [{"top_eV": 1.49, "neighbours_at_the_top_Å": "O 2.70", "next_site_eV": 0.36, "neighbours_there_Å": "none (the nearest is O at 2.99)", "guest_moves_Å": 8.9, "film's_largest_move_Å": 0.3, "lesser_sites_passed": 1}, {"top_eV": 0.81, "neighbours_at_the_top_Å": "none (the nearest is O at 2.81)", "next_site_eV": 0.0, "neighbours_there_Å": "none (the nearest is F at 3.04)", "guest_moves_Å": 5.1, "film's_largest_move_Å": 0.3}], "film's_bonds_changed_at_the_end": "none", "lasting_change_in_the_film_eV": 0.0}}, "cell 2": {"search": "60 pulls and 0 bands met 10 sites and 3 converged saddles, in 1,641 force calls, until nothing was left to try.", "barrier_eV": {"r²SCAN": 1.16, "r²SCAN+rVV10": 1.13, "PBEsol": 0.99, "HSE06": 1.29, "DD-PBE0": 1.3}, "r²SCAN": {"lowest_site": {"film's_bonds_changed": "none", "neighbours_Å": "none (the nearest is F at 3.11)", "guest's_Bader_charge_e": 0.13, "cell's_moment_μB": 0, "highest_filled_level": {"over_the_film's_valence_edge_eV": 3.27, "share_on_the_guest": 0.76}, "film's_strain_energy_eV": 0.03, "atoms_within_3.6_Å_of_the_guest_xyz": "F 1.56 -2.25 1.47; O -0.92 -2.40 -2.03; O -0.23 3.23 0.62; O -2.22 -0.21 -2.63; O -2.03 1.91 2.05"}, "highest_top": {"distance_from_the_lowest_site_Å": 4.6, "film's_bonds_changed_since_then": "none", "neighbours_Å": "none (the nearest is O at 2.84)", "guest's_Bader_charge_e": 0.16, "cell's_moment_μB": 0, "highest_filled_level": {"over_the_film's_valence_edge_eV": 3.53, "share_on_the_guest": 0.66}, "film's_strain_energy_eV": 0.61, "atoms_within_3.6_Å_of_the_guest_xyz": "O -2.09 1.22 1.48; O -0.71 -0.64 2.70; O 1.36 -1.62 -1.94; F 2.70 -1.15 0.22; O -1.39 2.49 -0.73; Si 2.65 -0.88 -1.34; Si -2.20 -0.11 2.36; O 2.69 0.68 -1.69; Si -2.63 1.99 0.17; Si 0.31 -1.68 -3.16"}, "hops": [{"top_eV": 1.16, "neighbours_at_the_top_Å": "none (the nearest is O at 2.84)", "next_site_eV": 0.22, "neighbours_there_Å": "none (the nearest is O at 3.07)", "guest_moves_Å": 8.7, "film's_largest_move_Å": 0.5}, {"top_eV": 1.09, "neighbours_at_the_top_Å": "none (the nearest is O at 2.75)", "next_site_eV": 0.0, "neighbours_there_Å": "none (the nearest is F at 3.11)", "guest_moves_Å": 6.0, "film's_largest_move_Å": 0.5}], "film's_bonds_changed_at_the_end": "none", "lasting_change_in_the_film_eV": 0.0}}, "cell 3": {"search": "264 pulls and 10 bands met 24 sites and 14 converged saddles, in 5,677 force calls, of which the last 3,709 gained little or nothing.", "barrier_eV": {"r²SCAN": 1.55, "r²SCAN+rVV10": 1.5, "PBEsol": 1.3, "HSE06": 1.77, "DD-PBE0": 1.82}, "r²SCAN": {"lowest_site": {"film's_bonds_changed": "none", "neighbours_Å": "none (the nearest is O at 3.25)", "guest's_Bader_charge_e": 0.12, "cell's_moment_μB": 0, "highest_filled_level": {"over_the_film's_valence_edge_eV": 3.12, "share_on_the_guest": 0.78}, "film's_strain_energy_eV": 0.01, "atoms_within_3.6_Å_of_the_guest_xyz": "O -2.29 -1.61 1.65; O 1.91 2.49 0.98; O 1.98 -2.11 -1.75; F -0.11 -2.96 1.73; F -1.57 2.43 -1.99; O 0.06 -1.26 -3.29"}, "highest_top": {"distance_from_the_lowest_site_Å": 6.6, "film's_bonds_changed_since_then": "none", "neighbours_Å": "none (the nearest is F at 2.68)", "guest's_Bader_charge_e": 0.18, "cell's_moment_μB": 0, "highest_filled_level": {"over_the_film's_valence_edge_eV": 3.55, "share_on_the_guest": 0.62}, "film's_strain_energy_eV": 0.57, "atoms_within_3.6_Å_of_the_guest_xyz": "F -2.15 -1.60 0.15; O -0.64 1.42 2.23; O 2.75 0.27 -0.65; O -1.41 -0.82 -2.40; O 2.03 1.16 1.78; O 1.11 -0.07 -2.74; Si -1.86 -1.98 -1.37; Si 0.82 1.16 2.87; Si 2.87 1.45 0.44; O -2.90 1.16 0.91; F 1.43 -3.04 0.01; Si -2.21 0.98 2.35; Si 2.61 -0.24 -2.18; Si -0.33 -0.23 -3.47; O -0.77 -3.17 -1.40"}, "hops": [{"top_eV": 1.55, "neighbours_at_the_top_Å": "none (the nearest is F at 2.68)", "next_site_eV": 0.15, "neighbours_there_Å": "none (the nearest is F at 2.95)", "guest_moves_Å": 9.5, "film's_largest_move_Å": 0.3, "lesser_sites_passed": 5}, {"top_eV": 0.62, "neighbours_at_the_top_Å": "none (the nearest is F at 2.62)", "next_site_eV": 0.0, "neighbours_there_Å": "none (the nearest is O at 3.25)", "guest_moves_Å": 5.7, "film's_largest_move_Å": 0.3}], "film's_bonds_changed_at_the_end": "none", "lasting_change_in_the_film_eV": 0.0}}}, "run_times": ["further relaxations at one charge, in r²SCAN at the searches' cutoff, in our DFT code, 3 runs (113 atoms): 1,201 to 1,362 s each on 8 vCPUs (Intel Xeon).", "a stretch of the search for hops, in r²SCAN at the searches' cutoff, in our DFT code, 5 runs (113 atoms): 2,919 to 7,346 s each on 16 vCPUs (AMD EPYC, Intel Xeon).", "single points in r²SCAN, with the search for lower states, in our DFT code, 6 runs (112 to 113 atoms): 107 to 477 s each on 8 vCPUs (AMD EPYC, Intel Xeon).", "single points in r²SCAN, then r²SCAN+rVV10, then PBEsol, with the search for lower states, in our DFT code, 7 runs (113 atoms): 65 to 215 s each on 8 vCPUs (AMD EPYC, AMD EPYC 9755, Intel Xeon).", "single points in HSE06, then DD-PBE0, with the search for lower states, in our DFT code, 7 runs (113 atoms): 15 to 22 s each on one H100.", "relaxations of the film with the guest taken out, in r²SCAN at the searches' cutoff, in our DFT code, 3 runs (112 atoms): 106 to 283 s each on 4 vCPUs (AMD EPYC, Intel Xeon)."]}